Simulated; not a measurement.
{"formula": "Er2CdS4", "space_group": "Fd-3m", "property": "an insulator's optical gap, which is its quasiparticle gap less the exciton's binding", "method": {"name": "G₀W₀ with the Wannier–Mott model, starting from the crystal as relaxed in r²SCAN", "program": "dft", "as_run": ["Optical gap by G₀W₀, with the Wannier–Mott model in place of the Bethe–Salpeter equation, in the DFT code, from r²SCAN's states on its structure from r²SCAN. Spin–orbit coupling, phonons and the ions' screening are left out."], "by_quantity": ["optical gap: G₀W₀ and the Wannier–Mott model, for the lowest exciton, which may be dark or indirect; with the binding by the Wannier–Mott model"], "in_general": "The lowest singlet exciton's binding energy is taken off G₀W₀'s gap from r²SCAN, which copper can make 1 eV too low. Spin–orbit coupling, phonons and the ions' screening are left out. The result missed 45 measured optical gaps above 3 eV by 0.4 eV on average, against HSE06's 0.8. It was 0.3 eV too high in d⁰ and f⁰ oxides under 5 eV, probably partly because our basis is incomplete, and averaged 0.3 too low above 5 eV. The DFT code calculates the quasiparticle levels and solves the equation. Our own scripts extrapolate both in k-points and basis, subtract the binding from the gap, and use the Wannier–Mott formula for an exciton that is too wide.", "caveats": ["No parameter was fitted to measurement, but r²SCAN is G₀W₀'s usual start here because it came nearest to measured gaps in tests, which may have included this crystal.", "Our PAW files hold the 4f electrons of Er in the core, as those of a trivalent ion, so its 4f moments and levels are left out unless a method treats that shell by name."]}, "notes": ["Optical gap by G₀W₀, with the Wannier–Mott model in place of the Bethe–Salpeter equation, in the DFT code, from r²SCAN's states on its structure from r²SCAN. Spin–orbit coupling, phonons and the ions' screening are left out.", "The 4f electrons of Er are held in the core, so this is the gap between the other bands, and any 4f level inside it is missed. There is no harder PAW file with that core, so every run has the usual one for Er."], "values": {"optical_gap_by_G₀W₀_and_the_Wannier–Mott_model_in_eV": "2.63 (with the binding by the Wannier–Mott model)", "energy_of_the_lowest_direct_exciton_by_G₀W₀_and_the_Wannier–Mott_model_in_eV": 2.63, "excess_of_the_least_direct_gap_over_the_band_gap_by_G₀W₀_before_the_exciton_in_eV": 0, "binding_energy_of_the_exciton_that_the_optical_gap_counts_in_eV": "0.08 (by the Wannier–Mott model)", "band_gap_by_G₀W₀_before_the_exciton_in_eV": 2.71, "is_found_to_have_a_dark_or_weak_lowest_exciton_with_no_bright_line_within_0.4_eV_(counted_as_no_if_its_brightness_isn't_calculated)": false}, "structure": {"origin_choice": 2, "cell": {"a": 11.155}, "sites": [["Er", "16c", 0, 0, 0], ["Cd", "8b", 0.375, 0.375, 0.375], ["S", "32e", 0.2425, 0.2425, 0.2425]], "relaxed_in": "r²SCAN", "starting_structure": "a measured one from the Crystallography Open Database"}, "notes_on_the_results": {"notes": ["Band gap by G₀W₀: 2.71 eV, direct, at Γ.", "The bands' curvature at r²SCAN's least direct gap suggests an exciton with a radius of 17 Å, too wide for the equation's k-meshes, so the equation wasn't tried. The Wannier–Mott model stands in, with r²SCAN's masses and an electronic permittivity of 5.56 by perturbation theory. It gives a binding energy of 0.08 eV. The exciton's brightness isn't calculated.", "Optical gap: 2.63 eV, with a numerical error of about 0.07 eV."], "on_the_method": {"caveats": ["The bands' curvature at r²SCAN's least direct gap suggests an exciton with a radius of 17 Å, too wide for the equation's k-meshes, so the equation wasn't tried. The Wannier–Mott model stands in, with r²SCAN's masses and an electronic permittivity of 5.56 by perturbation theory. It gives a binding energy of 0.08 eV."], "uncertainty_of_the_calculation": {"optical gap": "0.07 eV"}}}, "run_times": {"this_calculation": ["G₀W₀@r²SCAN quasiparticle energies with their ground state, 5 runs (14 atoms): from 25 s (1 k-point, 854 bands, 100 eV screening cutoff) to 46 s (1 k-point, 1,736 bands, 165 eV screening cutoff) on 4 vCPUs (Intel Xeon), summing to 3.0 min.", "G₀W₀@r²SCAN quasiparticle energies with their ground state, 2 runs (14 atoms): 17 s (1 k-point, 3,369 bands, 260 eV screening cutoff) and 18 s (32 k-points, 854 bands, 100 eV screening cutoff) on 16 vCPUs (AMD EPYC).", "r²SCAN single point with band energies, 2 runs (14 atoms, 3×3×3 k-mesh, bands at 1 k-point): 8 to 22 s each on 4 vCPUs (Intel Xeon).", "r²SCAN single point with band energies (14 atoms, 5×5×5 k-mesh, bands at 53 k-points): 10 s on 16 vCPUs (AMD EPYC).", "r²SCAN DFPT permittivity and Born charges with their ground state (14 atoms, 4×4×4 k-mesh, 6×6×6 k-mesh for the field's response in a reduced basis): 70 s on 16 vCPUs (AMD EPYC).", "Together these used 45 vCPU-minutes."]}}